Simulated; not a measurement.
{"reaction": "Zr(NEtMe)(OMe)3 → Zr(NEtMe)(OMe)2 + OMe", "what": "Loss of OMe from (ethylmethylamido)trimethoxozirconium as a radical, in the gas", "ligands": {"NEtMe": "ethylmethylamido", "OMe": "methoxo"}, "about": "Each species is calculated as one uncharged molecule in vacuum, in its lowest form found, whatever its form in a real solid, liquid or vapour. Molecules are chosen to fill series, and some have never been made.", "series": ["Loss of OMe from M(NEtMe)(OMe)3 as a radical, in the gas", "Loss of X from Zr(NEtMe)X3 as a radical, in the gas", "Loss of OMe from Zr(OMe)3Z as a radical, in the gas"], "method": {"program": "The DFT code, in Gaussian basis sets, with all electrons and scalar relativity (X2C).", "structures": "Shapes, conformers and spins were searched with the learned potential OrbMol-v2. The lowest few of each spin were then relaxed in PBE0-D3(BJ), which also gave the harmonic vibrations. That used x2c-TZVPPall on C and H, and the energies' basis on other atoms.", "energies": "Single points on those structures, each with a search for lower electronic states, in x2c-TZVPPall (quadruple zeta from K on) with added diffuse functions, and with no counterpoise correction. Open shells are unrestricted, and so is a singlet where that lowers it. Each species has the spin that is lowest in ωB97M-V, which is the main method. ωB97M(2) is a double hybrid. Its second-order term can fail badly for a partly filled d shell, above all in the first row.", "CCSD(T)": "On restricted Hartree–Fock orbitals, in x2c-TZVPPall, plus MP2's change on going to x2c-QZVPPall with added diffuse functions. Hf to Hg instead have cc-pwCVTZ-PP and cc-pwCVQZ-PP, with core potentials. The valence is correlated, with any shells just under it, and the rest is frozen. It isn't extrapolated to a complete basis.", "thermal_terms": "An ideal gas at 1 bar, of rigid rotors with PBE0-D3(BJ)'s unscaled harmonic vibrations. The entropy of modes under about 100 cm⁻¹ is damped by Grimme's formula. Only one conformer counts, so entropies and free energies of floppy molecules are rough. All the methods share these terms, and the spin–orbit shift.", "charges_and_bond_orders": "Intrinsic charges and spin populations come from the DFT code's own form of intrinsic atomic orbitals, and bond orders are Wiberg–Mayer indices in similar orbitals.", "spin_orbit_coupling": "Its shift is that of self-consistent two-component PBE0, in a triple-zeta basis with spin–orbit core potentials on heavy atoms. A light degenerate radical has its first-order lowering instead, and a free F, Cl or Br atom has its hydride's shift plus that lowering (an atom's from the DFT code's built-in PBE atom)."}, "check_against_measurements": "This reaction counts as unchecked, as the check had too few cases like it. On 30 measured transition metals' bond enthalpies (nearly all to F, Cl or methyl, and none of them to Zr or Hf), ωB97M-V is off by a mean of 18 kJ/mol (4.8%), and passes the marks that were set beforehand.", "check_of_the_search": "Of 139 random reactions that were searched again, with 2.5 times the effort and other random starts, 0 of 263 species and 2 of 32 saddles came out over 4 kJ/mol lower. The largest fall in a barrier was 41 kJ/mol (13%). The reaction enthalpies moved by a mean of 0.1 kJ/mol (0.04%). That leaves out 1 whose repeat hadn't ended.", "products_less_reactants": {"enthalpy_at_298_K_kJ_per_mol": {"ωB97M-V": 465.0, "PBE0-D3(BJ)": 446.0, "r²SCAN-D4": 440.9, "ωB97M(2)": 467.6, "CCSD(T)": 471.3}, "agreement": "The 5 values agree on its sign. They span 30 kJ/mol, or 7% of ωB97M-V's.", "its_parts_kJ_per_mol": {"ωB97M-V electronic energy": 478.3, "spin–orbit shift": -0.8, "PBE0-D3(BJ) zero-point energy": -13.0, "heating to 298 K": 0.5}, "PBE0-D3(BJ)_entropy_at_298_K_J_per_mol_K": 168, "ωB97M-V_Gibbs_energy_at_1_bar_kJ_per_mol": {"298 K": 415, "500 K": 378, "700 K": 340}, "D3(BJ)_dispersion's_part_of_PBE0's_value_kJ_per_mol": 10.1}, "the_broken_bond_in_PBE0-D3(BJ)": {"ligand": "OMe", "distances_Å": {"Zr–O": 1.932}, "bond_order": 0.93, "relaxed_force_constant_N_per_m": 359, "ligand's_intrinsic_charge_e": -0.41, "ligand's_Bader_charge_e": -0.67, "electronic_energy_to_part_the_unrelaxed_fragments_kJ_per_mol": 496, "their_relaxation_afterwards_kJ_per_mol": {"the rest": -32, "the ligand": -5}}, "ceilings_on_the_rate": {"method": "A rough ceiling, as no path was searched: the equilibrium constant, times the rate at which the two products would rejoin if every collision of hard spheres 5 Å across did so, and at most kT/h. A barrier to rejoining, a change of spin or the need to line up makes the real rate lower, perhaps by powers of ten. It's the forward rate alone, in the high-pressure limit, so a small molecule at a reactor's pressure can be far slower, and a surface far faster. The rates aren't checked against measurements, and an error of 10 kJ/mol changes one 8-fold at 300 °C. The methods share their entropies, whose error can be tenfold too, and isn't in the spread.", "200 °C": {"log10_of_the_rate_per_s": {"ωB97M-V": -32.4, "PBE0-D3(BJ)": -30.3, "r²SCAN-D4": -29.7, "ωB97M(2)": -32.7, "CCSD(T)": -33.1}, "spread_across_methods_in_powers_of_ten": 3.4, "in_ωB97M-V": {"set_by": "the products' parting", "ΔH_kJ_per_mol": 464, "log10_of_the_prefactor_of_exp(−ΔH/RT)_per_s": 18.8}}, "300 °C": {"log10_of_the_rate_per_s": {"ωB97M-V": -23.4, "PBE0-D3(BJ)": -21.6, "r²SCAN-D4": -21.2, "ωB97M(2)": -23.6, "CCSD(T)": -23.9}, "spread_across_methods_in_powers_of_ten": 2.8, "in_ωB97M-V": {"set_by": "the products' parting", "ΔH_kJ_per_mol": 463, "log10_of_the_prefactor_of_exp(−ΔH/RT)_per_s": 18.8}}, "400 °C": {"log10_of_the_rate_per_s": {"ωB97M-V": -17.0, "PBE0-D3(BJ)": -15.5, "r²SCAN-D4": -15.1, "ωB97M(2)": -17.2, "CCSD(T)": -17.5}, "spread_across_methods_in_powers_of_ten": 2.4, "in_ωB97M-V": {"set_by": "the products' parting", "ΔH_kJ_per_mol": 462, "log10_of_the_prefactor_of_exp(−ΔH/RT)_per_s": 18.8}}}, "species": [{"species": "Zr(NEtMe)(OMe)3", "name": "(ethylmethylamido)trimethoxozirconium", "formula": "C6H17NO3Zr", "spin": "singlet", "starts_relaxed": {"by the learned potential": 40, "by DFT, until clearly higher": 3}, "in_PBE0-D3(BJ)": {"bonds_to_the_centre": [{"ligand": "NEtMe", "count": 1, "distances_Å": {"Zr–N": 2.056}, "bond_order": 0.92, "relaxed_force_constant_N_per_m": 278, "ligand's_intrinsic_charge_e": -0.36}, {"ligand": "OMe", "count": 3, "distances_Å": {"Zr–O": 1.932}, "bond_order": 0.93, "relaxed_force_constant_N_per_m": 359, "ligand's_intrinsic_charge_e": -0.41}], "angles_degrees": {"N–Zr–O": [105, 110], "O–Zr–O": [109, 111]}, "centre's_charge_e": {"intrinsic": 1.56, "Bader": 2.58}, "dipole_moment_D": 0.4, "highest_filled_level_eV": -5.86, "orbital_gap_eV": 5.61, "zero_point_energy_kJ_per_mol": 612.9, "entropy_at_298_K_J_per_mol_K": 587, "strongest_harmonic_infrared_bands_[cm⁻¹,km/mol]": [[528, 191], [1209, 1301], [1244, 262], [2966, 246], [2996, 318]], "atoms_Å": "Zr 0.000 0.000 0.000; C -1.227 -1.940 2.257; C -2.328 -1.650 1.256; N -1.891 -0.785 0.188; C -2.954 -0.521 -0.752; H -1.587 -2.595 3.051; H -0.867 -1.020 2.727; H -0.378 -2.438 1.779; H -2.699 -2.602 0.842; H -3.184 -1.197 1.781; H -3.812 -0.031 -0.268; H -2.610 0.133 -1.556; H -3.328 -1.447 -1.213; C 0.655 1.760 2.725; O 0.428 1.092 1.535; H 0.421 2.826 2.626; H 1.703 1.669 3.031; H 0.031 1.353 3.530; C 0.264 1.876 -2.686; O -0.043 1.056 -1.610; H 1.056 1.437 -3.301; H 0.599 2.862 -2.347; H -0.618 2.017 -3.320; C 2.156 -2.509 -0.111; O 1.306 -1.417 -0.133; H 1.704 -3.351 0.426; H 3.100 -2.260 0.386; H 2.387 -2.844 -1.128"}}, {"species": "Zr(NEtMe)(OMe)2", "name": "(ethylmethylamido)dimethoxozirconium", "formula": "C5H14NO2Zr", "spin": "doublet", "⟨S²⟩_in_ωB97M-V": 0.752, "starts_relaxed": {"by the learned potential": 32, "by DFT, until clearly higher": 2}, "in_PBE0-D3(BJ)": {"bonds_to_the_centre": [{"ligand": "NEtMe", "count": 1, "distances_Å": {"Zr–N": 2.043}, "bond_order": 1.0, "relaxed_force_constant_N_per_m": 282, "ligand's_intrinsic_charge_e": -0.33}, {"ligand": "OMe", "count": 2, "distances_Å": {"Zr–O": 1.927}, "bond_order": 0.99, "relaxed_force_constant_N_per_m": 356, "ligand's_intrinsic_charge_e": -0.39}], "angles_degrees": {"N–Zr–O": [115, 120], "O–Zr–O": [126]}, "centre's_charge_e": {"intrinsic": 1.1, "Bader": 1.96}, "centre's_intrinsic_spin_population": 1.06, "dipole_moment_D": 0.23, "highest_filled_level_eV": -4.18, "orbital_gap_eV": 3.13, "zero_point_energy_kJ_per_mol": 504.5, "entropy_at_298_K_J_per_mol_K": 522, "strongest_harmonic_infrared_bands_[cm⁻¹,km/mol]": [[1205, 695], [1231, 304], [2977, 191], [3004, 243], [3071, 139]], "atoms_Å": "Zr 0.000 0.000 0.000; C 2.523 1.637 -1.530; C 1.298 2.522 -1.436; N 0.182 1.875 -0.790; C -0.969 2.749 -0.719; H 2.869 1.335 -0.538; H 2.313 0.731 -2.104; H 3.339 2.166 -2.024; H 1.555 3.444 -0.893; H 1.003 2.844 -2.448; H -1.305 3.056 -1.719; H -0.748 3.662 -0.149; H -1.811 2.251 -0.229; C -2.875 -0.877 1.366; O -1.730 -0.387 0.757; H -3.517 -0.054 1.699; H -3.450 -1.496 0.669; H -2.627 -1.489 2.239; C 2.545 -2.113 -0.078; O 1.498 -1.205 -0.057; H 2.273 -3.008 -0.646; H 2.813 -2.422 0.938; H 3.432 -1.669 -0.545"}}, {"species": "OMe", "name": "methoxyl radical", "formula": "CH3O", "smiles": "C[O]", "spin": "doublet", "⟨S²⟩_in_ωB97M-V": 0.754}], "run_times": ["search over shapes, conformers and spins, with the learned potential OrbMol-v2, 3 runs (5 to 28 atoms): 16 to 309 s each on 4 vCPUs (AMD EPYC).", "PBE0-D3(BJ) relaxations and vibrations, in the DFT code (28 atoms): 549 s on 16 vCPUs (AMD EPYC).", "single points in four functionals, with PBE0's charges and bond orders, in the DFT code (28 atoms): 170 s on 16 vCPUs (AMD EPYC).", "PBE0-D3(BJ) relaxations and vibrations, in the DFT code (23 atoms): 696 s on 8 vCPUs (AMD EPYC).", "single points in four functionals, with PBE0's charges and bond orders, in the DFT code (23 atoms): 421 s on 8 vCPUs (AMD EPYC).", "PBE0-D3(BJ) relaxations and vibrations, in the DFT code (5 atoms): 26 s on 4 vCPUs (AMD EPYC).", "single points in four functionals, with PBE0's charges and bond orders, in the DFT code (5 atoms): 17 s on 4 vCPUs (AMD EPYC).", "PBE0 single points without and with spin–orbit coupling, in the DFT code, 2 runs (23 to 28 atoms): 27 to 184 s each on 8 vCPUs (AMD EPYC).", "CCSD(T) in a triple-zeta basis, and MP2 in a quadruple-zeta one, in the DFT code, 2 runs (23 to 28 atoms): 55 to 61 s each on one H200.", "PBE0 single points without and with spin–orbit coupling, in the DFT code (5 atoms): 7 s on 4 vCPUs (AMD EPYC).", "CCSD(T) in a triple-zeta basis, and MP2 in a quadruple-zeta one, in the DFT code (5 atoms): 16 s on 4 vCPUs (AMD EPYC).", "PBE0-D3(BJ) single points of the two unrelaxed fragments, in the DFT code (23 atoms): 24 s on 8 vCPUs (AMD EPYC)."]}